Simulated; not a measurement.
{"formula": "CsRbSeS", "space_group": "P3m1", "property": "refractive index and optical absorption", "method": {"name": "r²SCAN+rVV10 by independent particles, moved to HSE06's gap, without excitons, local fields, phonons or spin–orbit coupling", "program": "dft", "known_error": "In our tests on 54 crystals with direct gaps over 1.2 eV, it missed the refractive index measured below the gap by 3% on average, while Abbe numbers were about a quarter too high, and absorption near the edge was often only half the measured."}, "notes": ["Local fields, which are strong in a molecule or a molecular ion, would lower the index most along its bonds, and can halve the birefringence.", "The onsets share the error of HSE06's gap. In our tests on 150 semiconductors to which it gave 1 to 4 eV, HSE06 missed the measured gap by 0.3 eV on average, and was up to about 1 eV too narrow in ionic ones.", "The remaining notes are on the crystal's structure and ground state.", "The gap in r²SCAN+rVV10 is typically 20 to 30% too narrow, by our tests."], "values": {"refractive_index_at_long_wavelengths": 1.86, "electronic_permittivity": 3.46, "refractive_index_at_589_nm": 1.93, "refractive_index_at_589_nm_by_polarisation": {"across c": 1.83, "along c": 2.11}, "birefringence_at_long_wavelengths": 0.244, "birefringence_at_589_nm": 0.283, "abbe_number": null, "onset_of_direct_absorption_at_1_per_μm_eV": 2.71, "onset_above_band_gap_eV": 0.57, "onset_of_direct_absorption_at_10_per_μm_eV": 3.91, "direct_absorption_at_589_nm_per_μm": 0, "efficiency_of_an_ideal_solar_cell_0.5_μm_thick_by_direct_absorption_percent": 5.5}, "structure": {"cell": {"a": 5.433, "c": 5.998}, "sites": [["Cs", "1a", 0, 0, 0], ["Rb", "1b", "1/3", "2/3", 0.466], ["Se", "1c", "2/3", "1/3", 0.6744], ["S", "1c", "2/3", "1/3", 0.2938]], "relaxed_in": "r²SCAN+rVV10", "starting_structure": "a calculated one from the Alexandria database"}, "ground_state": {"method": "r²SCAN+rVV10", "program": "dft", "energy_above_hull_meV_per_atom": 28, "magnetic_order": "none"}, "notes_on_the_results": {"notes": ["Every transition is moved up by 0.75 eV, which makes the least direct gap 2.57 eV, as in HSE06. The band gap in HSE06 is 2.13 eV, and without phonons nothing is absorbed between the two.", "The transition across r²SCAN+rVV10's least direct gap, at A, is weak: its Kane energy 2|p|²/m is 0.20 eV, as a mean over polarisations (0.30 across c and 0.00 along c). That is summed over the 2 transitions within about 0.03 eV of the lowest. The first transition at that point whose mean Kane energy is 1 eV or more lies 2.48 eV higher.", "Some polarisation reaches 1 per μm at 2.62 eV, and at 3.31 eV all of them do, a spread of 0.69 eV. By axis, it is first reached at 2.62 eV across c and 3.16 eV along c. In between, the strongest absorption falls back to 0.84 per μm, at 3.12 eV.", "Up to 10 eV, the mean ε₂, smoothed by 0.1 eV, has peaks of 1.1 at 4.0 eV, 5.4 at 5.6 eV, 6.6 at 6.7 eV and 3.1 at 8.7 eV.", "The mean index rises by 0.0749 from 656 to 486 nm, for an Abbe number of 12.4, which doesn't count, since the crystal absorbs at or near those wavelengths.", "Sunlight (AM1.5G) offers 11.8 mA/cm² above the band gap of 2.13 eV, of which a film 500 nm thick on a mirror, with no reflection at its front, absorbs 3.3 by direct transitions. With only the radiative loss of a perfect absorber with that gap, a film's efficiency would be 5.5%. With so indirect a gap a real film also absorbs with a phonon's help, as silicon does, and could be far more efficient."]}, "run_times": {"this_property": ["HSE06 single point with band energies (4 atoms, 5×5×5 k-mesh, bands at 6 k-points): 11 s on 16 vCPUs (AMD EPYC).", "r²SCAN+rVV10 single point with independent-particle optics (4 atoms, 5×5×5 k-mesh, 47 bands, k·p interpolation between the k-points): 12 s on 4 vCPUs (AMD EPYC).", "r²SCAN+rVV10 single point with independent-particle optics (4 atoms, 5×5×5 k-mesh, 1 k-point for the optics, 10 empty bands): 8 s on 4 vCPUs (AMD EPYC).", "Together these used 4.3 vCPU-minutes."]}}